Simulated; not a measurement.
{"formula": "Na3DyCl6", "space_group": "P2_1/c", "property": "point defect", "of": {"defect": "Na on Dy's site"}, "method": {"name": "r²SCAN+rVV10 supercell at one k-point, searched from several starting structures in PBEsol, corrected for its size, and set against HSE06's band edges", "program": "VASP 6.6.1, with our DFT code for the band edges and the permittivity, and pydefect 0.10.1 for the correction"}, "notes": ["Charges from +2 to −2 were calculated, in a supercell of 60 atoms whose images lie 9.9 Å apart. There, at one mean-value k-point, away from Γ, VASP relaxed 17 defect structures with PBEsol, and then, with r²SCAN+rVV10, the best at each charge that the defect held. A relaxation stops, often at its first step in the second functional, once it is predicted to gain under 4 meV more in the first or 8 meV in the second, and that gain is counted. One that runs out of steps may have up to 50 meV left. The size correction (after Kumagai and Oba) uses a static permittivity taken as 7 to 40 by axis. In our DFT code's perturbation theory with r²SCAN a polar vibration is too near zero in frequency to fix the permittivity, and that vibration is taken as real and very soft.", "Only the nearest neighbours are listed, so longer bonds may be left out.", "The remaining notes are on the crystal's structure and ground state.", "Dy is calculated as trivalent, with its 4f electrons held in the core, so their moment and levels are left out. Its PAW file is pslibrary's, regenerated with an added f projector that was set by agreement with VASP.", "The gap in r²SCAN+rVV10 is usually too narrow, but the 4f levels that are left out, above all Pr's and Tb's, can really lie inside a wide gap, and make the real one narrower still."], "caution": "Some of these results are doubtful; see the notes after them.", "values": {"stable_charges": null, "transition_levels": null, "formation_energy_with_fermi_level_at_valence_band_top_eV": null, "formation_energy_with_fermi_level_in_mid_gap_eV": null}, "structure": {"cell": {"a": 6.7, "b": 7.226, "c": 11.932, "beta": 122.89}, "sites": [["Na", "2a", 0, 0, 0], ["Na", "4e", 0.2077, 0.0882, 0.7418], ["Dy", "2d", 0.5, 0, 0.5], ["Cl", "4e", 0.1114, 0.1802, 0.4313], ["Cl", "4e", 0.2518, 0.6917, 0.4205], ["Cl", "4e", 0.4052, 0.0625, 0.2576]], "relaxed_in": "r²SCAN+rVV10", "starting_structure": "a measured one from the Crystallography Open Database"}, "ground_state": {"method": "r²SCAN+rVV10", "program": "our DFT code", "energy_above_hull_meV_per_atom": 7, "magnetic_order_without_4f_moments": "none"}, "notes_on_the_results": {"notes": ["The band edges are HSE06's, by our DFT code, 6.8 eV apart. Aligned by the mean electrostatic potential, HSE06's valence-band top lies 0.55 eV below r²SCAN+rVV10's, and its conduction-band bottom 0.29 eV above r²SCAN+rVV10's, whose gap is 5.92 eV with the supercell's settings. The 4f electrons of Dy are held in the core, so any band edge, level or trapping that they would bring is left out. Unless it is said below, a deep level stays put while those edges move, so its depth changes by that edge's shift.", "The defect's levels aren't settled, since at a charge of +2 the whole cell rearranged. Started from the same rearrangement, the perfect supercell gains nothing that matters in PBEsol, so the rearrangement is the defect's own, and reaches too far for this cell.", "The study goes on without counting those runs of the defect, so none of the numbers below is settled. That leaves no calculated state at a charge of +2, though one there may be stable. It may lie far lower, so any formation energy below may be far too high, and any charge beyond those that were calculated is a guess. As the Fermi level rises through the gap, the defect's charge goes from 0 to −1, then −2. (0/−1) isn't settled: at a charge of 0, a further hole may well be held like the one before it, but this method can't show by how much. (−1/−2) lies 2.53 eV above the valence-band top and 4.24 eV below the conduction-band bottom: its hole traps itself on a pair of Cl that were 3.93 Å apart. That comes from the closed shell's own orbital, counted from the band edge, which avoids the self-interaction that spreads such a carrier. This level moves with that edge, so HSE06's shift is no part of its depth. It isn't known whether the defect can turn positive.", "At a charge of −2, it has 6 Cl at 2.68 to 2.75 Å, where Dy had 6 Cl at 2.61 to 2.64 Å, and 4 Na atoms have moved 0.6 to 0.7 Å towards the defect's site. At a charge of −1 the defect has the trapped hole. It is shared by two Cl, which close from 3.93 to 2.74 Å and hold 50% and 47% of its orbital.", "Formation energy, not settled: 0.25 eV with the Fermi level in mid-gap (4.35 eV or less at the valence-band top and −6.51 eV at the conduction-band bottom), under the conditions of growth that favour the defect most, with chemical potentials, counted from the elements at 0 K, of −3.09 eV for Na and −7.27 eV for Dy, in equilibrium with Cl₂ gas at 1000 K and 1 bar, solid DyCl₃ from the Materials Project and solid NaCl from the Materials Project. Under the conditions that favour it least, it costs 4.63 eV more. Where the energy is below zero, the defect would form until it had moved the Fermi level. The competing phases have Dy only as trivalent, so a real phase with another valence could raise the defect's least cost. These energies put the crystal 7 meV per atom above its competing phases of other formulas, which is within the functional's error, so it is taken as level with them, which narrows the chemical potentials' range or fixes them.", "At a charge of −1 the defect can capture an electron from the conduction-band bottom, which frees 4.24 eV. Its luminescence isn't settled, since its levels aren't, so these numbers are only for information. The atoms then move, by 9.0 amu^½ Å in mass-weighted distance, and give 1.85 eV to phonons, so the emission peaks at 2.39 eV. Of that relaxation, 0.39 eV is the correction for the cell's size, mostly for the ions' polarisation beyond it. The motion and its forces are only those within the cell. By the forces that set off that motion, the phonons' mean energy is 26 meV, and so the Huang–Rhys factor is 70. That makes the band 0.52 eV wide at half its height in the cold, and 0.76 eV at 300 K. The two states' parabolas cross 0.77 eV up, which is the classical barrier to capture without light. Any error in HSE06's gap passes into these energies.", "At a charge of +2 at least one starting structure didn't settle, or rearranged the whole cell, and is left out.", "These further numbers aren't settled. A state at a charge of +2 isn't counted, since the whole cell rearranged. A state at a charge of 0 isn't counted, since this method can't put a further, loosely held hole on the same footing as the trapped first one. If they are counted, then by r²SCAN+rVV10's own states, at +2, +1, 0, −1 and −2, without the trapped one, (+2/0) lies 0.94 eV above the valence-band top, (0/−2) lies 1.47 eV above the valence-band top and the metastable (0/−1) lies 1.62 eV above the valence-band top."], "on_the_method": {"known_error": "This sort of defect wasn't checked systematically, but donors' levels deeper than 0.1 eV were 0.4 eV from measured ones on average, and anion vacancies' 0.6 eV; formation energies were 0.5 eV off for Schottky and Frenkel pairs, nearly all in halides, and a like calculation of neutral oxygen vacancies was 0.8 eV off."}}, "run_times": {"this_property": ["Our DFT code, r²SCAN single point (20 atoms, 24 k-points): 13 s on 4 vCPUs (Intel Xeon).", "Our DFT code, r²SCAN single point (20 atoms, 90 k-points): 13 s on 16 vCPUs (Intel Xeon).", "Our DFT code, r²SCAN single point with band energies, 2 runs (20 atoms, 24 k-points): 7 s (bands at 51 k-points) and 10 s (bands at 24 k-points) on 16 vCPUs.", "Our DFT code, r²SCAN single point with band energies (20 atoms, 40 k-points, bands at 4 k-points): 23 s on 4 vCPUs (Intel Xeon).", "Our DFT code, HSE06 single point with band energies (20 atoms, 12 k-points, bands at 3 k-points): 85 s on 16 vCPUs (Intel Xeon).", "Our DFT code, r²SCAN DFPT Γ-point phonons, permittivity and Born charges with their ground state (20 atoms, 24 k-points, 96-point k-mesh for the field's response in a reduced basis): 10 min on 16 vCPUs (Intel Xeon).", "pydefect, finite-size charge corrections, 25 runs: 2 to 4 s each on 4 vCPUs, summing to 72 s.", "Its runs, timed or not, include those on the perfect crystal, and any on an element, but not those behind its hull of competing phases."]}}